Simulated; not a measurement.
{"formula": "GdMoO4Cl", "space_group": "C2/m", "property": "lattice thermal conductivity", "of": {"temperature_K": 600}, "method": {"name": "the phonons' Boltzmann equation with three-phonon, four-phonon and isotope scattering but none by spins, and wave-like tunnelling between branches, on forces from r²SCAN", "program": "The DFT code, phono3py 4.13 and FourPhonon 1.3, with our own scripts for the force constants", "known_error": "In our tests near 300 K, some in PBEsol, crystals that were too anharmonic for this method or had imaginary modes came out at 0.3 to 4 times the measured value."}, "notes": ["The crystal is taken as perfectly ordered, and any mixing of its elements on one kind of site, as in a solid solution, would usually lower the conductivity, and greatly if their masses differ widely.", "The forces are those of the antiferromagnetic state that was calculated, at 0 K. Heat that the spins carry is left out, and so is their scattering of phonons. That scattering would lower the lattice's part, above all where the spins are disordered. In our test at 300 K, MnF₂, MnO and MnTe, and NiO and Fe₂O₃ with a U, came out at 0.7 to 1.4 times their measured conductivities, but Cr₂O₃ at 3.4 times.", "Wavevectors q are in the reciprocal axes of the conventional cell.", "The remaining notes are on the crystal's structure and ground state.", "In a wide-gap oxide of Ti, V, Nb, Ta, Mo or W, the gap in r²SCAN is typically 0 to 15% below the measured edge of absorption, by our tests.", "r²SCAN can choose the wrong magnetic order, or give one to a crystal that really has none."], "caution": "Some of these results are doubtful; see the notes after them.", "values": {"conductivity_W_per_m_K": null}, "structure": {"cell": {"a": 10.321, "b": 7.327, "c": 6.891, "beta": 107.05}, "sites": [["Gd", "4i", 0.2225, 0, 0.113], ["Mo", "4i", 0.3627, 0, 0.7324], ["O", "4i", 0.2951, 0, 0.4693], ["O", "4i", 0.4602, 0, 0.203], ["O", "8j", 0.1978, 0.3124, 0.1526], ["Cl", "4i", 0.0105, 0, 0.7632]], "relaxed_in": "r²SCAN", "starting_structure": "a calculated one from the Materials Project"}, "ground_state": {"method": "r²SCAN", "program": "dft", "energy_above_hull_meV_per_atom": 0, "magnetic_order": "antiferromagnetic", "kind_of_order_is_decided_in_this_method": false}, "notes_on_the_results": {"notes": ["The conductivity isn't settled, since at 600 K the calculated widths of its phonons are on average 10.6% of their frequencies, and we trust this perturbation theory only up to 8%. Without four-phonon scattering, whose calculated rates are unsure once they are so high, the mean width would be 5.8%. The fitted force constants give no imaginary phonon.", "The solution itself came to 1.09 W/(m K), as a mean over directions. That and the figures below may be far off, and count as no values. In our tests, crystals that were too anharmonic mostly came out at 0.4 to 0.9 times their measured conductivities, but CuI at 4 times. The force constants were fitted to the forces in 100 randomly displaced supercells, with Born charges found by perturbation theory with PBEsol+U, on the crystal as relaxed in that, with a U of 4.38 eV on Mo.", "By direction, the solution came to 1.08 W/(m K) along a, 0.93 along b and 1.22 along c, and its principal values are 0.93, 1.05 and 1.30. The lowest lies along b.", "The heat capacity is 2.15 MJ/(m³ K). In displacements as large as classical thermal motion's, the cubic forces are 20% of the harmonic ones. The strongest bonds set that figure, which says little of a loosely held atom. Over all the modes, most of which carry little heat, the phonons' widths are on average 10.6% of their frequencies, and would be 5.8% without four-phonon scattering. Four-phonon collisions make 36% of the scattering of those that carry the heat.", "Half of the heat is carried by phonons below 43 cm⁻¹, and nine tenths below 322, in a spectrum that reaches 987 and whose widest gap runs from 421 to 765. Half is carried by free paths of over 5.4 nm, in modes that hold 1.0% of the heat capacity. Half is carried by phonons that are faster than 2.5 km/s, and half by those that live longer than 1.7 ps. These medians follow whichever modes still carry the heat, so more scattering can raise them.", "By frequency, in steps of 100 cm⁻¹ from zero, the shares of the heat are 76, 10, 3, 3, 0, 0, 0, 2 and 4%, with 2% above 900. By branch, counted from the lowest at each wavevector, the first 6 carry 25, 33, 11, 3, 3 and 1%, and the other 36 together 25%.", "These are the 8 modes with the largest shares of the heat on this mesh of 630 wavevectors, each with its number of equivalent wavevectors, its frequency, speed and lifetime, and their joint share: branch 2 at q = (0, 1/7, 1/9), ×4, 28 cm⁻¹, 3.8 km/s, 6.0 ps, 2.2%; branch 2 at q = (1/5, 0, 0), ×2, 16 cm⁻¹, 2.5 km/s, 22 ps, 2.1%; branch 2 at q = (0, 0, 1/9), ×2, 15 cm⁻¹, 2.8 km/s, 20 ps, 2.0%; branch 2 at q = (1/5, 1/7, −1/9), ×4, 32 cm⁻¹, 3.2 km/s, 6.5 ps, 1.7%; branch 3 at q = (0, 1/7, 1/9), ×4, 38 cm⁻¹, 4.6 km/s, 3.1 ps, 1.7%; branch 1 at q = (0, 1/7, 1/9), ×4, 17 cm⁻¹, 2.6 km/s, 9.8 ps, 1.6%; branch 3 at q = (0, 0, 1/9), ×2, 28 cm⁻¹, 4.9 km/s, 5.4 ps, 1.6%; branch 2 at q = (1/5, 1/7, 0), ×4, 33 cm⁻¹, 3.3 km/s, 5.1 ps, 1.5%. The modes nearest Γ also stand for the longer waves that the mesh misses, so their shares, and those of the lowest frequencies, depend on the mesh. The four-phonon rates are sampled at random, so the lifetime and share of a mode that is scattered mostly that way can be far off.", "It would be 45% higher without four-phonon scattering, the same with one isotope of each element, and the same by relaxation times, which treat every collision as resisting the flow. Tunnelling between modes gives 41% of it, or 0.44 W/(m K), which is left out of the shares of the heat above. Our own correction for the longest sound waves, which phono3py's mesh samples poorly, gives 6% of the conductivity. In grains of 100 nm, whose walls scatter every phonon, it is 1.03 W/(m K), or 94% as much. That includes 0.44 W/(m K) of tunnelling, which was calculated again with the walls' scattering added to the modes' widths. Of the heat in those grains, tunnelling aside, half is carried below 47 cm⁻¹ and nine tenths below 352, and the lowest three branches carry 65%. With tunnelling, the conductivity within such a grain is 1.02 W/(m K) along a, 0.88 along b and 1.16 along c. Tunnelling isn't calculated again for the mean values without four-phonon scattering and with one isotope of each element, but is held at 0.44 W/(m K).", "By the fitted force constants, the lowest optical mode at Γ is 51 cm⁻¹, moving the atoms mostly along b, with 84% of its kinetic energy on Cl; and the lowest mode of the waves that double the cell, at q = (0, 0, 1/2), is 30 cm⁻¹, moving the atoms mostly along b, with 42% of its kinetic energy on Gd, 22% on Cl, 20% on Mo and 15% on O. Under 40 cm⁻¹ the fit can be off by tens of cm⁻¹, and can hide a weak instability. A mode can be low because its atoms are heavy, so these shares needn't show which atom is held most loosely.", "At 600 K its phonons are strongly damped. Heat then also shifts their frequencies, which is left out, and can change the value by a third or more.", "A separate calculation of its harmonic spectrum, by frozen waves, found no imaginary mode at its own wavevectors.", "The remaining notes are on the crystal's structure and ground state.", "The magnetic order is undecided, since the lowest states are too close to rank with confidence.", "The gap depends on the order: in r²SCAN and on the same k-points, another state, with a net moment of 7.0 μB per formula unit, has a gap that is 0.07 eV narrower."]}, "run_times": {"this_property": ["Drawing of randomly displaced supercells: 2 s on 4 vCPUs (AMD EPYC).", "r²SCAN single point, 92 runs (spin-polarised): from 13 s (56 atoms, 4 k-points) to 43 s (70 atoms, 9 k-points) on 16 vCPUs, summing to 37 min.", "r²SCAN single point, 12 runs (spin-polarised): from 37 s (42 atoms, 4 k-points) to 47 s (56 atoms, 2 k-points) on 4 vCPUs (AMD EPYC), summing to 8.6 min.", "PBEsol+U single point (14 atoms, 48 k-points, spin-polarised): 22 s on 4 vCPUs (AMD EPYC).", "PBEsol+U single point (14 atoms, 180 k-points, spin-polarised): 15 s on 16 vCPUs (AMD EPYC).", "PBEsol+U relaxation (14 atoms, 48 k-points, spin-polarised, 7 steps): 15 s on 16 vCPUs (AMD EPYC).", "PBEsol+U single point with band energies, 3 runs (14 atoms, 180 k-points, spin-polarised): from 23 s (bands at 15 k-points) to 34 s (bands at 107 k-points) on 16 vCPUs (AMD EPYC), summing to 84 s.", "PBEsol+U DFPT permittivity and Born charges with their ground state (14 atoms, 75 k-points, further k-points of its own for the field's response, spin-polarised): 36 s on 16 vCPUs (AMD EPYC).", "phono3py and FourPhonon, phonon Boltzmann transport with three-phonon scattering and randomly sampled four-phonon processes, after a fit of force constants to given forces (14 atoms, 630 three-phonon q-points): 8.2 min on 16 vCPUs (AMD EPYC).", "Together these used 13 vCPU-hours."]}}